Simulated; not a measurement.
{"formula": "Ba2TiAs2", "space_group": "Ibam", "property": "magnetic ground state among collinear orders", "method": {"name": "r²SCAN+rVV10", "program": "dft", "known_error": "On metals with no moment on V to Ni or in an f shell in our tests, it told rightly whether a magnet has a net moment or is an antiferromagnet in 4 of 7, gave moments to 7 of 18 that have no magnetic order, and made weak magnets' moments several times too large. Its competing phases and elements may have used any of our builds. Put on one zero, their energies agreed within 0.13 meV per atom in nine of ten, but about one magnetic run in fifty ended in another state."}, "notes": ["The moments are spins alone, and a site's is that within a sphere whose radius is about 0.4 of its atom's shortest bond.", "r²SCAN+rVV10 can give a metal moments that are too large, or that the real one lacks, and can choose the wrong order."], "caution": "Some of these results are doubtful; see the notes after them.", "values": {"magnetic_order": "antiferromagnetic", "kind_of_order_is_decided_in_this_method": true, "net_moment_μB_per_formula_unit": 0.0, "site_moments_μB": {"Ti": [0.56, -0.56]}, "list_of_orders": [{"order": "the ground state's order (spins opposed in none of the Ti–Ti pairs at 3.21 Å, all at 7.06 Å and half at 7.58 Å)", "energy_meV_per_magnetic_atom": -7.8}, {"order": "spins opposed in none of the Ti–Ti pairs at 3.21 Å, none at 7.06 Å and all at 7.58 Å", "energy_meV_per_magnetic_atom": -7.4}, {"order": "parallel spins (0.4 μB on Ti)", "energy_meV_per_magnetic_atom": 0}, {"order": "spins opposed in half of the Ti–Ti pairs at 3.21 Å, all at 7.06 Å and half at 7.58 Å", "energy_meV_per_magnetic_atom": 7.4}]}, "structure": {"cell": {"a": 7.061, "b": 13.414, "c": 6.418}, "sites": [["Ba", "8j", 0.1766, 0.3535, 0], ["Ti", "4a", 0, 0, 0.25], ["As", "8j", 0.2015, 0.1045, 0]], "relaxed_in": "r²SCAN+rVV10", "starting_structure": "a calculated one from the Alexandria database"}, "ground_state": {"method": "r²SCAN+rVV10", "program": "dft", "energy_above_hull_meV_per_atom": 92}, "notes_on_the_results": {"notes": ["By their coarse meshes of k-points, the list's energies can be several meV off.", "Spins are parallel out to 6.42 Å, and opposed in all of the Ti–Ti pairs at 7.06 Å and in half at 7.58 Å. The spins form alternating (110) layers, 6.2 Å apart.", "This is the lowest state found from ten collinear starts. The list's distances and energies, per Ti, are from rougher runs with fewer k-points, on the structure relaxed from parallel spins. With the full k-points, and relaxed only where that promised a gain, this state lies 6.0 meV per Ti below parallel spins. Relaxing this order promised next to no gain, so its structure is the one to which the parallel start relaxed. The list leaves out further states, from +7.5 up."]}}